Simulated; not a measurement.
{"material": "CaAu₅ on O-terminated diamond(001)", "family": "contacts to diamond", "design": {"semiconductor": "diamond", "face": "(001)", "contact": "CaAu5", "termination": "O"}, "name": "CaAu₅ on O-terminated diamond(001)", "semiconductor": "diamond", "semiconductor_face": "(001)", "contact": "CaAu5", "contact_structure": "relaxed from COD 1510549", "contact_space_group": "F-43m", "spin": "none, so any magnetic order is left out", "terminating_element": "O", "segregated_element": null, "method": "Periodic cells of alternating semiconductor and contact, each with two interfaces and its own orientation of the contact, which takes the strain. The learned potential PET-MAD chose each cell's endings and arrangement. Our DFT code then relaxed all but the semiconductor's middle in r²SCAN (PAW, 480 eV). A barrier joins r²SCAN's Fermi level to the bulk's HSE06 band edges through the electrostatic potential in that middle, with spin–orbit coupling in the valence edge. It and the interface energy are means of the cell's two interfaces. The interface energy is against the bulk semiconductor and the strained contact, whose strain energy is the learned potential's, at the chemical potentials given, which are in the middle of any range that is left free, and against the pure element for any added atoms. That with no reservoir has each cell at the potentials that favour it least, of those that the two crystals allow. A relaxation has settled once its forces are under 0.12 eV/Å and the next step promises under 0.03 eV, or once they are under 0.35 eV/Å and two steps have gained under 0.03 eV.", "check_against_measurements": {"summary": "This method failed its comparison with measurements on such contacts. Against published hole barriers of 38 contacts on bare or terminated diamond, it was 0.62 eV off (root mean square), and 0.31 eV too high on average. The difference between two contacts or terminations was 0.66 eV off, which ties with the 0.67 eV of predicting none. Compounds and interface energies are unchecked. That comparison came before terminated faces were made to keep their order, and a rerun of most of those cases was no better. The calculated gap is 5.30 eV, against a measured 5.47 (as quoted by Baumann and Nemanich, Journal of Applied Physics 83, 2072, 1998). So these values are this method's, and aren't known to be a real contact's.", "properties": {}}, "notes": ["with one cell, the barrier is that of the arrangement found, and another search could give a different one", "the interface energy includes the added atoms' binding, against their own gas or crystal, so it can be negative", "every interface is clean and at 0 K; the search lets the outer 3 to 4 Å of each crystal mix, which for a reactive metal can take up most or all of the contact, as that may be only 11 Å thick", "the search is short and can miss the lowest arrangement, and the barriers have no image lowering or band bending", "the k-mesh is shifted to leave out the zone's centre, so states at a band's very edge aren't sampled; a negative barrier means that the Fermi level lies in the band, and its size is rough", "VASP supplied the band edges' small steps from the k-mesh to the true extrema, and the spin–orbit shift", "each face has one terminating atom for each of its outer atoms, and the search favoured arrangements that keep that layer on it under the contact"], "electron_barrier_eV": 2.89, "hole_barrier_eV": 2.4, "hse06_band_gap_eV": 5.3, "interface_energy_J_per_m2": -1.44, "interface_energy_with_no_reservoir_J_per_m2": -1.1, "values_are": "means over the cells", "cells_without_a_result": 0, "barrier_standard_error_eV": 0.52, "barrier_standard_error_is": "from the 0.52 eV by which such a contact's cells usually scatter", "chemical_potentials_against_the_elements_eV": {"C": 0.0, "Ca": -1.34, "Au": -0.27}, "cells": [{"contact_face": "(100)", "contact_strains_percent": [2.1, 2.1], "area_angstrom2": 31.7, "formula": "C90Au15Ca4O10", "electron_barrier_eV": 2.89, "hole_barrier_eV": 2.4, "interface_energy_J_per_m2": -1.44, "k_mesh": [6, 6, 1], "largest_force_eV_per_angstrom": 0.306, "relaxation_settled": true, "thickest_mixed_layer_angstrom": 0.0, "contact_atoms": 19, "contact_atoms_over_3.6_angstrom_from_the_semiconductors": 17, "structure_from_the_learned_potential": {"lattice_angstrom": [[2.518, 5.035, 0.0], [-5.035, 2.518, 0.0], [0.178, -1.012, 32.033]], "species": ["Au", "Au", "Au", "Au", "Au", "Ca", "O", "O", "O", "O", "O", "C", "C", "C", "C", "C", "C", "C", "C", "C", "C", "C", "C", "C", "C", "C", "C", "C", "C", "C", "C", "C", "C", "C", "C", "C", "C", "C", "C", "C", "C", "C", "C", "C", "C", "C", "C", "C", "C", "C", "C", "C", "C", "C", "C", "C", "C", "C", "C", "C", "C", "C", "C", "C", "C", "C", "C", "C", "C", "C", "C", "C", "C", "C", "C", "C", "C", "C", "C", "C", "C", "C", "C", "C", "C", "C", "C", "C", "C", "C", "C", "C", "C", "C", "C", "C", "C", "C", "C", "C", "C", "O", "O", "O", "O", "O", "Ca", "Au", "Au", "Au", "Au", "Au", "Ca", "Au", "Au", "Au", "Au", "Au", "Ca"], "cartesian_positions_angstrom": [[0.792, 4.238, -13.628], [-0.447, 1.731, -13.556], [-2.326, 4.266, -12.713], [-2.283, 7.298, -11.784], [0.082, 6.132, -11.769], [0.183, 2.98, -10.662], [-3.775, 4.244, -8.997], [1.253, 4.171, -8.956], [-1.254, 1.438, -8.802], [-1.263, 3.776, -8.769], [-1.268, 6.246, -8.737], [1.265, 5.124, -8.045], [-3.771, 4.992, -7.986], [-1.262, 2.546, -7.954], [-1.255, 4.98, -7.946], [-3.769, 2.27, -7.887], [0.014, 0.028, -7.154], [-2.526, 5.044, -7.12], [0.008, 2.552, -7.118], [0.011, 5.054, -7.114], [-2.521, 2.526, -7.117], [-2.531, 6.299, -6.228], [0.016, 1.266, -6.237], [0.015, 3.79, -6.221], [-2.532, 3.776, -6.224], [-0.001, 6.288, -6.213], [-1.26, 3.782, -5.336], [-1.253, 1.257, -5.348], [1.264, 3.783, -5.332], [-3.777, 3.779, -5.336], [-1.265, 6.302, -5.337], [-1.258, 2.517, -4.456], [-1.262, 5.038, -4.447], [-3.778, 5.035, -4.447], [1.264, 5.038, -4.448], [-3.778, 2.522, -4.445], [0.0, 5.036, -3.561], [-2.518, 2.518, -3.561], [-2.518, 5.036, -3.561], [0.0, 0.0, -3.561], [0.0, 2.518, -3.561], [0.0, 6.294, -2.67], [-2.518, 3.777, -2.67], [-2.518, 6.294, -2.67], [0.0, 1.259, -2.67], [0.0, 3.777, -2.67], [1.259, 3.777, -1.78], [-1.259, 1.259, -1.78], [-1.259, 3.777, -1.78], [-1.259, 6.294, -1.78], [-3.777, 3.777, -1.78], [1.259, 5.036, -0.89], [-1.259, 2.518, -0.89], [-1.259, 5.036, -0.89], [-3.777, 2.518, -0.89], [1.259, 2.518, -0.89], [-2.518, 5.036, 0.0], [0.0, 0.0, 0.0], [0.0, 2.518, 0.0], [0.0, 5.036, 0.0], [-2.518, 2.518, 0.0], [-2.518, 6.294, 0.89], [0.0, 1.259, 0.89], [0.0, 3.777, 0.89], [-2.518, 1.259, 0.89], [-2.518, 3.777, 0.89], [-1.259, 3.777, 1.78], [-1.259, 6.294, 1.78], [-3.777, 3.777, 1.78], [1.259, 3.777, 1.78], [-1.259, 1.259, 1.78], [-1.259, 5.036, 2.67], [-3.777, 2.518, 2.67], [1.259, 2.518, 2.67], [1.259, 5.036, 2.67], [-1.259, 2.518, 2.67], [0.0, 2.518, 3.561], [0.0, 5.036, 3.561], [-2.518, 2.518, 3.561], [-2.518, 5.036, 3.561], [0.0, 0.0, 3.561], [-0.007, 1.262, 4.446], [0.004, 3.779, 4.443], [-2.521, 1.262, 4.448], [-2.507, 3.776, 4.453], [-2.523, 6.297, 4.451], [-3.778, 3.766, 5.316], [-1.272, 1.254, 5.339], [-1.248, 6.302, 5.332], [1.24, 3.772, 5.338], [-1.237, 3.786, 5.345], [-3.761, 2.534, 6.218], [1.249, 5.036, 6.229], [1.25, 2.518, 6.224], [-1.253, 5.07, 6.226], [-1.252, 2.545, 6.256], [0.002, 2.266, 6.996], [-2.513, 7.505, 7.045], [-2.523, 5.06, 7.069], [0.0, 4.985, 7.103], [-2.512, 2.612, 7.154], [0.004, 1.212, 7.846], [-2.52, 6.305, 7.879], [-2.514, 3.943, 7.917], [-2.522, 1.652, 8.059], [-0.01, 4.248, 8.118], [-1.044, 5.56, 9.784], [-0.278, 0.708, 10.852], [0.899, 3.065, 10.93], [-2.227, 3.15, 11.844], [0.306, 5.093, 12.694], [-2.198, 6.343, 12.729], [0.32, 1.923, 13.674], [-2.823, 1.922, 14.633], [-1.554, 4.449, 14.621], [1.581, 4.453, 15.567], [-3.446, 3.826, 16.53], [-0.923, 2.554, 16.526], [-0.918, 5.726, 17.481]]}, "structure_relaxed_in_r2scan": {"lattice_angstrom": [[2.518, 5.035, 0.0], [-5.035, 2.518, 0.0], [0.129, -1.076, 31.959]], "species": ["Au", "Au", "Au", "Au", "Au", "Ca", "O", "O", "O", "O", "O", "C", "C", "C", "C", "C", "C", "C", "C", "C", "C", "C", "C", "C", "C", "C", "C", "C", "C", "C", "C", "C", "C", "C", "C", "C", "C", "C", "C", "C", "C", "C", "C", "C", "C", "C", "C", "C", "C", "C", "C", "C", "C", "C", "C", "C", "C", "C", "C", "C", "C", "C", "C", "C", "C", "C", "C", "C", "C", "C", "C", "C", "C", "C", "C", "C", "C", "C", "C", "C", "C", "C", "C", "C", "C", "C", "C", "C", "C", "C", "C", "C", "C", "C", "C", "C", "C", "C", "C", "C", "C", "O", "O", "O", "O", "O", "Ca", "Au", "Au", "Au", "Au", "Au", "Ca", "Au", "Au", "Au", "Au", "Au", "Ca"], "cartesian_positions_angstrom": [[0.871, 4.288, -13.672], [-0.372, 1.751, -13.592], [-2.266, 4.272, -12.688], [-2.213, 7.313, -11.84], [0.142, 6.199, -11.836], [0.21, 3.063, -10.778], [-3.781, 4.354, -9.127], [1.255, 4.107, -8.863], [-1.256, 1.374, -8.777], [-1.268, 3.754, -8.775], [-1.264, 6.189, -8.76], [1.263, 5.138, -8.0], [-3.774, 5.073, -8.086], [-1.267, 2.529, -7.958], [-1.254, 4.99, -7.96], [-3.778, 2.279, -7.946], [0.019, 0.011, -7.141], [-2.528, 5.032, -7.14], [0.009, 2.551, -7.134], [0.007, 5.045, -7.097], [-2.543, 2.501, -7.127], [-2.527, 6.287, -6.232], [0.024, 1.268, -6.247], [0.018, 3.78, -6.22], [-2.549, 3.769, -6.244], [0.001, 6.286, -6.207], [-1.266, 3.776, -5.354], [-1.249, 1.257, -5.343], [1.266, 3.774, -5.332], [-3.78, 3.779, -5.34], [-1.263, 6.294, -5.333], [-1.257, 2.518, -4.455], [-1.263, 5.03, -4.451], [-3.777, 5.033, -4.447], [1.264, 5.035, -4.449], [-3.78, 2.517, -4.448], [0.0, 5.036, -3.561], [-2.518, 2.518, -3.561], [-2.518, 5.036, -3.561], [0.0, 0.0, -3.561], [0.0, 2.518, -3.561], [0.0, 6.294, -2.67], [-2.518, 3.777, -2.67], [-2.518, 6.294, -2.67], [0.0, 1.259, -2.67], [0.0, 3.777, -2.67], [1.259, 3.777, -1.78], [-1.259, 1.259, -1.78], [-1.259, 3.777, -1.78], [-1.259, 6.294, -1.78], [-3.777, 3.777, -1.78], [1.259, 5.036, -0.89], [-1.259, 2.518, -0.89], [-1.259, 5.036, -0.89], [-3.777, 2.518, -0.89], [1.259, 2.518, -0.89], [-2.518, 5.036, 0.0], [0.0, 0.0, 0.0], [0.0, 2.518, 0.0], [0.0, 5.036, 0.0], [-2.518, 2.518, 0.0], [-2.518, 6.294, 0.89], [0.0, 1.259, 0.89], [0.0, 3.777, 0.89], [-2.518, 1.259, 0.89], [-2.518, 3.777, 0.89], [-1.259, 3.777, 1.78], [-1.259, 6.294, 1.78], [-3.777, 3.777, 1.78], [1.259, 3.777, 1.78], [-1.259, 1.259, 1.78], [-1.259, 5.036, 2.67], [-3.777, 2.518, 2.67], [1.259, 2.518, 2.67], [1.259, 5.036, 2.67], [-1.259, 2.518, 2.67], [0.0, 2.518, 3.561], [0.0, 5.036, 3.561], [-2.518, 2.518, 3.561], [-2.518, 5.036, 3.561], [0.0, 0.0, 3.561], [-0.007, 1.262, 4.446], [0.001, 3.78, 4.452], [-2.52, 1.256, 4.445], [-2.508, 3.775, 4.452], [-2.52, 6.296, 4.46], [-3.777, 3.77, 5.315], [-1.274, 1.254, 5.341], [-1.245, 6.302, 5.338], [1.234, 3.771, 5.353], [-1.231, 3.785, 5.354], [-3.77, 2.535, 6.211], [1.248, 5.034, 6.249], [1.238, 2.502, 6.236], [-1.248, 5.068, 6.243], [-1.237, 2.531, 6.251], [0.002, 2.281, 7.054], [-2.516, 7.502, 7.071], [-2.523, 5.041, 7.069], [0.002, 5.088, 7.2], [-2.511, 2.61, 7.109], [-0.001, 1.152, 7.864], [-2.527, 6.268, 7.889], [-2.512, 3.878, 7.88], [-2.514, 1.569, 7.967], [-0.013, 4.361, 8.239], [-0.993, 5.627, 9.908], [-0.245, 0.728, 10.947], [0.95, 3.045, 10.966], [-2.177, 3.11, 11.789], [0.322, 5.062, 12.716], [-2.208, 6.327, 12.792], [0.35, 1.898, 13.702], [-2.796, 1.888, 14.606], [-1.521, 4.414, 14.602], [1.599, 4.426, 15.54], [-3.426, 3.793, 16.471], [-0.9, 2.513, 16.474], [-0.902, 5.692, 17.372]]}}], "notes_on_the_results": {"notes": ["the search could add or remove atoms at the chemical potentials given, as if from a reservoir, and the interface energy includes what that gained; had the two crystals been their only source, with pure elements left over, the same cells would give −1.10 J/m², or less if those elements reacted in turn"]}, "run_times": ["structure search with the learned potential PET-MAD (119 atoms): 947 s on 16 vCPUs (AMD EPYC).", "r²SCAN relaxation in our DFT code (119 atoms): 200 s on 16 vCPUs (Intel Xeon).", "r²SCAN single point in our DFT code (119 atoms): 434 s on 16 vCPUs (Intel Xeon)."]}